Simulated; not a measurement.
{"material": "amorphous B₇₁N₂₉ at 2.458 g/cm³", "nominal_atomic_percent": {"B": 71.0, "N": 29.0}, "how_its_cells_were_made": "Learned potentials (NEPs) cooled 6 melts of about 100 atoms (starting temperature 3600 to 3900 K) at 8.2 to 33 K/ps, at the stated density. Of several coolings of each, the amorphous one of lowest energy was annealed by the learned potential PET-MAD. The amorphous ones were 4 from NEP89. VASP, in r²SCAN+rVV10 without spin, then relaxed each glass's atoms at 0 K. Springs hindered gas molecules from forming while it was hot. The density is an input. So fast a quench leaves far more dangling bonds than a real film has, and the composition may really crystallise or unmix.", "cell": "Number 1 of 4. One cell's values scatter about the glass's.", "atoms_in_the_cell": {"B": 71, "N": 29}, "structure": {"method": "A learned potential's quench, last relaxed in r²SCAN+rVV10 by our DFT code.", "cubic_cell_side_angstrom": 9.256, "positions_angstrom": {"B": [[1.0, 1.54, 3.82], [3.71, 3.65, 6.7], [4.46, 5.68, 7.98], [2.96, 6.52, 7.58], [1.93, 5.74, 6.43], [1.4, 6.79, 3.97], [3.86, 1.46, 1.67], [8.56, 7.5, 5.31], [8.33, 7.96, 2.36], [3.62, 1.4, 8.86], [5.73, 3.47, 8.2], [3.98, 8.93, 8.72], [5.3, 1.77, 6.8], [4.12, 0.28, 2.94], [3.97, 7.69, 0.71], [2.12, 1.73, 0.86], [2.9, 5.85, 2.22], [0.02, 4.17, 1.0], [5.7, 8.7, 2.7], [5.21, 1.04, 0.29], [1.84, 3.57, 7.93], [4.23, 3.79, 2.0], [1.22, 8.17, 0.24], [8.67, 0.99, 9.21], [6.89, 3.99, 5.89], [3.35, 8.18, 7.24], [8.24, 0.31, 1.52], [8.45, 3.08, 4.47], [5.54, 8.24, 9.03], [7.99, 6.44, 3.18], [0.16, 4.96, 4.27], [5.58, 1.08, 2.08], [5.11, 8.51, 7.3], [2.7, 8.92, 4.9], [0.84, 0.61, 0.86], [5.06, 6.43, 0.14], [7.3, 6.07, 7.46], [6.13, 6.06, 5.14], [5.42, 5.69, 2.78], [7.97, 3.37, 0.18], [2.05, 1.88, 8.3], [0.46, 8.55, 1.82], [3.37, 6.13, 0.01], [4.51, 6.93, 6.77], [7.67, 1.97, 7.34], [1.54, 3.63, 1.44], [6.24, 3.22, 3.39], [0.59, 6.89, 1.36], [6.96, 5.23, 0.9], [5.65, 7.62, 1.41], [9.0, 9.03, 7.14], [0.1, 5.8, 0.04], [7.91, 1.48, 2.71], [5.89, 6.93, 7.91], [1.44, 3.39, 5.5], [2.95, 2.9, 1.73], [8.44, 5.62, 1.6], [1.98, 0.63, 7.27], [2.67, 7.71, 8.86], [0.54, 4.85, 2.6], [1.18, 9.2, 3.24], [0.71, 0.21, 8.46], [3.67, 6.29, 4.52], [6.98, 0.07, 5.92], [1.49, 4.57, 9.25], [6.79, 7.88, 3.69], [4.19, 7.89, 2.36], [3.03, 4.62, 1.09], [3.33, 1.78, 5.04], [6.48, 9.13, 0.98], [0.43, 6.39, 7.0]], "N": [[4.14, 2.43, 6.04], [1.48, 6.18, 2.48], [2.32, 6.05, 4.93], [6.57, 2.02, 2.67], [4.61, 4.29, 7.61], [6.54, 6.26, 3.71], [3.67, 0.54, 4.33], [5.25, 4.17, 2.87], [5.86, 6.11, 1.34], [8.13, 2.16, 8.66], [8.68, 5.91, 7.97], [8.07, 0.78, 6.59], [2.52, 9.02, 6.35], [0.11, 3.9, 5.27], [1.93, 2.26, 4.76], [9.22, 7.75, 6.52], [6.97, 5.39, 6.16], [4.78, 6.45, 5.4], [1.77, 8.23, 4.04], [8.9, 2.04, 3.62], [5.68, 0.35, 6.47], [6.73, 4.1, 0.03], [7.38, 8.27, 4.99], [4.01, 6.43, 3.04], [2.23, 4.11, 6.56], [9.04, 6.45, 4.34], [6.58, 2.9, 6.92], [5.02, 2.02, 8.44], [7.08, 3.52, 4.52]]}}, "density": {"method": "It's an input.", "g_per_cm3": 2.46}, "pressure": {"method": "The static pressure at that density, in r²SCAN+rVV10 by our DFT code.", "known_error": "It was within 1.5 GPa of VASP's in 19 films. It depends on the quench, and isn't a prediction of a deposited film's stress.", "gpa": -0.1}, "thermal_conductivity": {"method": "Calculated by the harmonic theory of Allen and Feldman, in r²SCAN+rVV10 without spin, by our plane-wave PAW DFT code. That relaxed the cell's atoms again at its volume, to 0.003 eV/Å, and found its force constants by perturbation theory, at 500 eV and the k-point (¼, ¼, ¼). They were interpolated to 4×4×4 wavevectors. The long-ranged forces of the Born charges are left out in this cell, and the levels there are smeared by 0.05 eV. A mode's diffusivity sums its couplings to the others by the heat flux, and we gave that sum's delta function a Gaussian's standard deviation of 2.3 meV, which is four spacings of the lower half of the modes. The modes have Bose–Einstein statistics, and the structure is frozen at every temperature. Anharmonicity, the long free paths of sound waves, any electrons' heat and a film's interfaces are left out.", "known_error": "It failed its check, and can read far too low. For 17 films of silicon nitride, silicon and carbon at room temperature, it gave a median 0.7 of the measured value, and 0.4 to 1.0 for eight in ten. It told them apart no better than one constant does. Hydrogenated silicon came out at a third of the measured value, and a bulk diamond-like carbon at under a tenth. Three carbon films read 0.8 to 1.5 at room temperature, and 0.4 to 0.9 at 100 K.", "cautions": ["Some of these results are doubtful; see the notes after them."], "at_300_k_w_per_m_k": 1.7, "along_x_y_and_z_at_300_k_w_per_m_k": [1.62, 1.73, 1.76], "by_temperature_w_per_m_k": {"100 K": 0.453, "150 K": 0.817, "200 K": 1.16, "250 K": 1.46, "300 K": 1.7, "400 K": 2.04, "500 K": 2.26, "600 K": 2.4}, "notes_on_the_results": {"cautions": ["In this cell, halving or doubling the Gaussian changes the value at 100 K by 27%.", "Its response to a field was very uneven, or off by over 10% by the program's estimate, so it was run again without the field."]}}, "notes_on_the_results": {"remarks": ["2 of the 6 melts ended with crystallites or stacked layers, and are left out."]}, "run_times": ["r²SCAN+rVV10 relaxation, perturbation theory with a field and Allen–Feldman sums in our DFT code (100 atoms): 347 s on 16 vCPUs (AMD EPYC).", "r²SCAN+rVV10 relaxation, perturbation theory and Allen–Feldman sums in our DFT code (100 atoms): 296 s on 16 vCPUs (AMD EPYC)."]}